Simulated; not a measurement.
{"formula": "CaYPt2Ga4", "space_group": "Amm2", "property": "relaxed structure and formation energy", "method": {"name": "r²SCAN", "program": "dft", "known_error": "On alloys and other crystals with few anions or none in our tests, it missed measured formation enthalpies by 0.05 eV per atom and volumes by 1.5% on average. Its competing phases and elements may have used one too. Put on one zero, their energies agreed within 0.13 meV per atom in nine of ten, but about one magnetic run in fifty ended in another state."}, "notes": ["A learned potential took the relaxation's first steps, and DFT finished it. No distortion of lower symmetry was looked for, except any that an order of spins or orbitals brings, so the crystal may be unstable against one.", "The values with spin–orbit coupling rest on a further run, with no atom moved. All the others leave it out.", "The hull is built from a list of measured and predicted phases of these elements, in the same method. Most of those were relaxed by a learned potential and then loosely by DFT, which in a few left the potential's cell as it was.", "In our tests the cohesive energies of 22 transition metals missed by 0.4 eV per atom on average, and a compound carries its elements' errors in proportion.", "The states at the Fermi level are averaged over about 0.1 eV.", "A label such as Pt1 counts that element's sites, in the structure's order.", "The formation energy is relative to fcc Ca, hcp Y (ferromagnetic in r²SCAN, unlike the real metal; the moments lower that metal by about 40 meV per Y atom), fcc Pt and α-Ga.", "Our list of phases has no other structure of this formula, so none was compared."], "structure": {"cell": {"a": 6.723, "b": 4.33, "c": 10.204}, "sites": [["Ca", "2a", 0, 0, 0], ["Y", "2b", 0.5, 0, 0.162], ["Pt", "2a", 0, 0, 0.2858], ["Pt", "2b", 0.5, 0, 0.8752], ["Ga", "4c", 0.1955, 0, 0.7161], ["Ga", "4c", 0.3051, 0, 0.4463]], "relaxed_in": "r²SCAN", "before_relaxation": {"source": "a calculated one from the Open Quantum Materials Database", "space_group": "Amm2", "cell": {"a": 6.838, "b": 4.344, "c": 10.25}, "sites": [["Ca", "2a", 0, 0, 0], ["Y", "2b", 0.5, 0, 0.1578], ["Pt", "2a", 0, 0, 0.2844], ["Pt", "2b", 0.5, 0, 0.8727], ["Ga", "4c", 0.198, 0, 0.7139], ["Ga", "4c", 0.302, 0, 0.444]]}}, "values": {"formation_energy_eV_per_atom": -0.926, "energy_above_hull_meV_per_atom": 8, "cohesive_energy_eV_per_atom": 4.54, "band_gap_eV": 0.0, "states_at_fermi_level_per_eV_per_atom": 0.4, "unenhanced_sommerfeld_coefficient_mJ_per_K2_per_mol_of_atoms": 0.95, "density_g_per_cm3": 8.92, "volume_Å3_per_atom": 18.57, "magnetic_order": "none", "formation_energy_with_spin_orbit_eV_per_atom": -0.918, "band_gap_with_spin_orbit_eV": 0.0, "states_at_fermi_level_with_spin_orbit_per_eV_per_atom": 0.4, "dimensions_of_bonding": 3, "is_polar": true, "nearest_neighbours_Å": {"Pt–Ga": 2.61, "Ga–Ga": 2.62, "Ca–Pt": 2.92, "Y–Pt": 2.93}, "neighbours": {"Ca": "3 Pt (1 at 2.92 and 2 at 3.08 Å), 10 Ga (4 at 3.03, 2 at 3.18 and 4 at 3.36 Å) and 2 Y at 3.75 Å [2 more Pt at 3.59 Å]", "Y": "3 Pt (1 at 2.93 and 2 at 3.07 Å), 10 Ga (4 at 3.03, 2 at 3.18 and 4 at 3.35 Å) and 2 Ca at 3.75 Å [2 more Pt at 3.59 Å]", "Pt1": "6 Ga at 2.63 Å and 3 Ca (1 at 2.92 and 2 at 3.08 Å)", "Pt2": "6 Ga (2 at 2.61 and 4 at 2.63 Å) and 3 Y (1 at 2.93 and 2 at 3.07 Å)", "Ga1": "3 Pt (1 at 2.61 and 2 at 2.63 Å), 2 Ga at 2.63 and 2.85 Å, 2 Y at 3.03 Å and 3 Ca (1 at 3.18 and 2 at 3.36 Å) [2 more Ga at 3.28 Å]", "Ga2": "2 Ga at 2.62 and 2.85 Å, 3 Pt at 2.63 Å, 2 Ca at 3.03 Å and 3 Y (1 at 3.18 and 2 at 3.35 Å) [2 more Ga at 3.28 Å]"}, "lowest_mixture_of_other_formulas": [{"formula": "CaPtGa2", "space_group": "Cmcm", "share_of_atoms": 0.5, "formation_energy_eV_per_atom": -0.853, "structure_is_by_analogy": true}, {"formula": "YPtGa2", "space_group": "Cmcm", "share_of_atoms": 0.5, "formation_energy_eV_per_atom": -1.015, "structure_is_by_analogy": true}], "energy_above_that_mixture_meV_per_atom": 8}, "notes_on_the_results": {"notes": ["The relaxed crystal is itself among the listed phases, one from OQMD.", "No lower state came from starting with parallel spins."]}, "run_times": {"relaxation_and_ground_state": ["The learned potential PET-MAD, first guess at the structure, which DFT may not use (8 atoms): 13 s on 4 vCPUs (Intel Xeon).", "r²SCAN single point, 5 runs (8 atoms): from 13 s (240 k-points, light settings) to 33 s (600 k-points) on 4 vCPUs (AMD EPYC), summing to 2.0 min.", "r²SCAN relaxation (8 atoms, 300 k-points, 5 steps): 16 s on 16 vCPUs (AMD EPYC).", "r²SCAN single point with band energies (8 atoms, 288 k-points, bands at 262 k-points): 24 s on 16 vCPUs (AMD EPYC).", "r²SCAN single point with density of states (8 atoms, 144 k-points, 1,152-point k-mesh for the density of states): 12 s on 16 vCPUs (AMD EPYC).", "r²SCAN+SOC single point with density of states (8 atoms, 144 k-points, 1,152-point k-mesh for the density of states): 41 s on 16 vCPUs (AMD EPYC).", "Together these used 34 vCPU-minutes."]}}